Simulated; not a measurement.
{"formula": "Bi14O20(SO4)", "space_group": "Cm", "property": "refractive index and optical absorption", "method": {"name": "r²SCAN by independent particles, moved to HSE06's gap, without excitons, local fields, phonons or spin–orbit coupling", "program": "dft", "known_error": "In our tests on 54 crystals with direct gaps over 1.2 eV, it missed the refractive index measured below the gap by 3% on average, while Abbe numbers were about a quarter too high, and absorption near the edge was often only half the measured."}, "notes": ["If p, d or f levels of Bi form a band edge, spin–orbit coupling mixes them, which can brighten a weak or forbidden transition, though not one that parity forbids.", "The onsets share the error of HSE06's gap. In our tests on 56 compounds of Tl, Pb or Bi, HSE06 without spin–orbit coupling missed the measured gap by 0.5 eV on average, and was usually too wide.", "Coordinates of k are in the reciprocal axes of the conventional cell.", "The remaining notes are on the crystal's structure and ground state.", "With spin–orbit coupling a gap in r²SCAN is usually too narrow, so it needn't be nearer the real one than the gap without."], "caution": "Some of these results are doubtful; see the notes after them.", "values": {"refractive_index_at_long_wavelengths": 2.23, "electronic_permittivity": 4.99, "refractive_index_at_589_nm": 2.32, "refractive_index_at_589_nm_by_polarisation": {"nearly perpendicular to the ab plane": 2.31, "at 3° from a": 2.31, "along b": 2.33}, "birefringence_at_long_wavelengths": 0.016, "birefringence_at_589_nm": 0.018, "abbe_number": 20, "onset_of_direct_absorption_at_1_per_μm_eV": 4.09, "onset_above_band_gap_eV": 0.16, "onset_of_direct_absorption_at_10_per_μm_eV": 4.34, "direct_absorption_at_589_nm_per_μm": 0, "efficiency_of_an_ideal_solar_cell_0.5_μm_thick_by_direct_absorption_percent": 0.0}, "structure": {"cell": {"a": 12.327, "b": 17.25, "c": 8.71, "beta": 134.94}, "sites": [["Bi", "2a", 0, 0, 0], ["Bi", "2a", 0.1094, 0, 0.682], ["Bi", "2a", 0.3404, 0, 0.5667], ["Bi", "2a", 0.7677, 0, 0.106], ["Bi", "4b", 0.0534, 0.1566, 0.3427], ["Bi", "4b", 0.1584, 0.3317, 0.7384], ["Bi", "4b", 0.2538, 0.169, 0.14], ["Bi", "4b", 0.3504, 0.3288, 0.5257], ["Bi", "4b", 0.4469, 0.1702, 0.9328], ["S", "2a", 0.5144, 0, 0.3302], ["O", "2a", 0.3479, 0, 0.1238], ["O", "2a", 0.5294, 0, 0.5165], ["O", "4b", 0.0499, 0.3778, 0.8315], ["O", "4b", 0.0508, 0.1225, 0.8353], ["O", "4b", 0.088, 0.4295, 0.3417], ["O", "4b", 0.1309, 0.2449, 0.1596], ["O", "4b", 0.176, 0.0773, 0.2791], ["O", "4b", 0.2311, 0.0787, 0.6422], ["O", "4b", 0.304, 0.2434, 0.6623], ["O", "4b", 0.2991, 0.2556, 0.0043], ["O", "4b", 0.3718, 0.423, 0.0338], ["O", "4b", 0.427, 0.4219, 0.3909], ["O", "4b", 0.4803, 0.256, 0.5119]], "relaxed_in": "r²SCAN", "starting_structure": "a calculated one from the Materials Project"}, "ground_state": {"method": "r²SCAN", "program": "dft", "energy_above_hull_meV_per_atom": 0, "magnetic_order": "none"}, "notes_on_the_results": {"notes": ["Every transition is moved up by 0.66 eV, which makes the least direct gap 3.95 eV, as in HSE06. That is also its band gap, to within 0.02 eV.", "The transition across r²SCAN's least direct gap, at the zone-boundary point k = (0, 0, 0.5), is forbidden or nearly so: its Kane energy 2|p|²/m is under 0.01 eV. The first transition at that point whose mean Kane energy is 1 eV or more lies 0.67 eV higher.", "The polarisations' onsets lie close together: their spread, from where one reaches 1 per μm to where all do, is 0.05 eV.", "Up to 11 eV, the mean ε₂, smoothed, has a peak of 6.5 at 7.7 eV.", "Spin–orbit coupling, which is left out, narrows the least direct gap by 0.36 eV, and may move the onsets by as much.", "The remaining notes are on the crystal's structure and ground state.", "The ground state's band edges weren't searched for again with spin–orbit coupling, so its gap with that may be too wide.", "Without spin–orbit coupling, a wide gap in r²SCAN of an oxide of Bi is typically within about 10% of the measured edge of absorption."]}, "run_times": {"this_property": ["HSE06 single point with band energies (39 atoms, 12 k-points, bands at 6 k-points): 96 s on 32 vCPUs (AMD EPYC).", "r²SCAN single point with independent-particle optics, 2 runs (39 atoms, 36 k-points): 77 s (1 k-point for the optics, 65 empty bands) and 21 min (132 empty bands) on 16 vCPUs.", "Together these used 6.7 vCPU-hours."]}}